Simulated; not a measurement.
{"formula": "Mn2FeNbO6", "space_group": "R3", "property": "magnetic ground state among collinear orders", "method": {"name": "r²SCAN+U (U = 1.7 eV on Mn and 2.5 eV on Fe)", "program": "dft", "known_error": "On oxides and halides with a U in our tests, it told rightly whether a magnet has a net moment or is an antiferromagnet in 158 of 184, missed measured ordered moments by 0.3 μB on average, and gave an order to 10 of 11 that really have none. Its competing phases and elements may have used one too. Put on one zero, their energies agreed within 0.13 meV per atom in nine of ten, but about one magnetic run in fifty ended in another state."}, "notes": ["The moments are spins alone, and a site's is that within a sphere whose radius is about 0.4 of its atom's shortest bond.", "A label such as Mn1 counts that element's sites, in the structure's order.", "In our tests on oxides, the gap in r²SCAN with a U missed measured ones by 0.5 eV on average, and was about as often too wide as too narrow."], "caution": "Some of these results are doubtful; see the notes after them.", "values": {"magnetic_order": "antiferromagnetic", "kind_of_order_is_decided_in_this_method": true, "net_moment_μB_per_formula_unit": 0.0, "site_moments_μB": {"Mn1": [4.17, -4.17], "Mn2": [4.11, -4.11], "Fe": [3.89, -3.89], "O1": [0.04, -0.04], "O2": [0.07, -0.07]}, "list_of_orders": [{"order": "the ground state's order (spins opposed in none of the Fe–Mn2 pairs at 3.13 Å, all of the Fe–Mn1 pairs at 3.14 Å and all of the Fe–Mn2 pairs at 3.40 Å)", "energy_meV_per_magnetic_atom": -64}, {"order": "spins opposed in none of the Fe–Mn2 pairs at 3.13 Å, none of the Fe–Mn1 pairs at 3.14 Å and all of the Fe–Mn2 pairs at 3.40 Å", "energy_meV_per_magnetic_atom": -64}, {"order": "spins opposed in all of the Fe–Mn2 pairs at 3.13 Å, none of the Fe–Mn1 pairs at 3.14 Å and all of the Fe–Mn2 pairs at 3.40 Å", "energy_meV_per_magnetic_atom": -60}, {"order": "Fe opposed to Mn (spins opposed in all of the Fe–Mn2 pairs at 3.13 Å, all of the Fe–Mn1 pairs at 3.14 Å and all of the Fe–Mn2 pairs at 3.40 Å)", "energy_meV_per_magnetic_atom": -54}, {"order": "parallel spins", "energy_meV_per_magnetic_atom": 0}]}, "structure": {"cell": {"a": 5.263, "c": 13.979}, "sites": [["Mn", "3a", 0, 0, 0], ["Mn", "3a", 0, 0, 0.4939], ["Fe", "3a", 0, 0, 0.719], ["Nb", "3a", 0, 0, 0.2156], ["O", "9b", 0.0491, 0.3416, 0.2804], ["O", "9b", 0.0529, 0.7011, 0.7816]], "relaxed_in": "r²SCAN+U (U = 1.7 eV on Mn and 2.5 eV on Fe)", "starting_structure": "a calculated one from the Materials Project"}, "ground_state": {"method": "r²SCAN+U", "program": "dft", "energy_above_hull_meV_per_atom": 36}, "notes_on_the_results": {"notes": ["By their coarse meshes of k-points, the list's energies can be several meV off.", "Spins are opposed in all of the Fe–Mn1 pairs at 3.13 Å and in none of the Fe–Mn2 pairs at 3.15 Å.", "This is the lowest state found from 16 collinear starts. The list's distances and energies, per Mn or Fe atom, are from rougher runs with fewer k-points, on the structure relaxed from parallel spins. With the two compared states relaxed and with the full k-points, this state lies 72 meV per Mn or Fe atom below parallel spins. The list leaves out further states, from −51 up.", "By our own fit to the orders' energies, the couplings compete. So a non-collinear order, which this search leaves out, may be lower."]}}